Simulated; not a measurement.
{"formula": "CaMg2BiP", "space_group": "P3m1", "property": "dielectric response", "method": {"name": "r²SCAN perturbation theory for the field, and r²SCAN+rVV10 finite displacements for the vibrations, at 0 K", "program": "dft", "known_error": "In our tests against measurements, in r²SCAN, electronic permittivities of main-group and closed-shell compounds were typically 4% too high (65 crystals), and static ones under 20 were 4% off (85, mostly measured at room temperature)."}, "notes": ["In our tests on crystals that have gaps under 1.5 eV and no Pb or Bi, the electronic permittivity was up to 40% off.", "The indices and the reflectance, at normal incidence, hold well below the gap and above the vibrations, and the polarisability is by Clausius and Mossotti's relation. A single permittivity is a mean over directions, and the single index and the reflectance follow from the mean electronic permittivity. The principal indices are listed lowest first, and the birefringence is their spread.", "Tensors have x along a and y in the plane of a and b, and a Born tensor is that of the atom at its site's listed position, with a row for each direction of the field. An element's sites are numbered in the structure's order.", "The listed frequencies are harmonic, at Γ and transverse, with each degenerate set given once. Stability away from Γ wasn't calculated.", "The static permittivity is for a cell that keeps its shape, so it leaves out any part from a piezoelectric strain.", "The remaining notes are on the crystal's structure and ground state.", "Without spin–orbit coupling, the gap in r²SCAN+rVV10 of a compound of Pb, Bi or Po can be far wider than the real one, as it is in PbTe and Bi₂Te₃.", "With spin–orbit coupling a gap in r²SCAN+rVV10 is usually too narrow, so it needn't be nearer the real one than the gap without."], "caution": "Some of these results are doubtful; see the notes after them.", "structure": {"cell": {"a": 4.475, "c": 7.311}, "sites": [["Ca", "1a", 0, 0, 0], ["Mg", "1b", "1/3", "2/3", 0.3309], ["Mg", "1c", "2/3", "1/3", 0.5899], ["Bi", "1b", "1/3", "2/3", 0.7403], ["P", "1c", "2/3", "1/3", 0.2336]], "relaxed_in": "r²SCAN+rVV10", "starting_structure": "a calculated one from the Open Quantum Materials Database"}, "values": {"static_permittivity": 15.5, "electronic_permittivity": 8.89, "ionic_permittivity": 6.64, "refractive_index": 2.98, "principal_refractive_indices": [2.968, 2.968, 3.011], "birefringence": 0.043, "reflectance_below_the_gap": 0.248, "electronic_polarisability_Å3_per_formula_unit": 21.9, "static_permittivity_tensor": [[14.9, 0, 0], [0, 14.9, 0], [0, 0, 16.8]], "electronic_permittivity_tensor": [[8.81, 0, 0], [0, 8.81, 0], [0, 0, 9.07]], "born_charges_e": [{"site": "Ca", "mean": 2.41, "tensor": [[2.32, 0, 0], [0, 2.32, 0], [0, 0, 2.58]]}, {"site": "Mg1", "mean": 1.92, "tensor": [[1.81, 0, 0], [0, 1.81, 0], [0, 0, 2.13]]}, {"site": "Mg2", "mean": 1.58, "tensor": [[1.65, 0, 0], [0, 1.65, 0], [0, 0, 1.44]]}, {"site": "Bi", "mean": -2.65, "tensor": [[-2.62, 0, 0], [0, -2.62, 0], [0, 0, -2.71]]}, {"site": "P", "mean": -3.26, "tensor": [[-3.17, 0, 0], [0, -3.17, 0], [0, 0, -3.44]]}], "infrared_active_frequencies_cm-1": [106, 144, 154, 204, 239, 251, 263, 299], "permittivity_that_each_adds": [0.13, 1.03, 1.5, 1.05, 0.0, 2.2, 0.22, 0.5], "other_optical_frequencies_cm-1": [], "highest_polar_longitudinal_frequency_cm-1": 333}, "ground_state": {"method": "r²SCAN+rVV10", "program": "dft", "energy_above_hull_meV_per_atom": 65, "magnetic_order": "none"}, "notes_on_the_results": {"notes": ["The least direct gap is only 1.21 eV in r²SCAN+rVV10, whose gaps are usually too narrow, and spin–orbit coupling is left out, so the electronic permittivity and the figures that follow from it may be far off.", "Of the 6.64 that the ions add to the mean permittivity, 2.20 comes from the vibration at 251 cm⁻¹ (kinetic energy 70% Mg and 25% P), 1.50 from that at 154 cm⁻¹ (72% Ca, 15% P and 13% Mg) and 1.05 from that at 204 cm⁻¹ (48% P, 28% Ca and 22% Mg). The lowest vibration that adds 0.1 or more is at 106 cm⁻¹ (33% P, 29% Bi, 23% Mg and 16% Ca), and adds 0.13. The polar vibrations' mean frequency, weighted by what each adds and taken over inverse squares, is 185 cm⁻¹.", "The lowest optical vibration's kinetic energy is 33% P, 29% Bi, 23% Mg and 16% Ca, and the highest one's 63% Mg and 33% P.", "Spin–orbit coupling more than halves the gap in r²SCAN+rVV10, so these values, which leave it out, may be far off."]}, "run_times": {"this_property": ["r²SCAN+rVV10 finite-difference Γ-point phonons with their ground state (5 atoms, 240 k-points): 22 s on 16 vCPUs (AMD EPYC).", "r²SCAN DFPT permittivity and Born charges with their ground state (5 atoms, 240 k-points, 648-point k-mesh for the density and further k-points of its own for the field's response): 27 s on 16 vCPUs (AMD EPYC).", "Together these used 13 vCPU-minutes."]}}